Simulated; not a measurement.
{"formula": "Sr2CoPoO6", "space_group": "P2_1/c", "property": "a calculation that gave no result", "of": {"calculation": "an absorption spectrum", "settings": {"gap": "HSE06", "wavelength": 589, "thickness": 500}}, "method": {"name": "an absorption spectrum, for the crystal as relaxed in r²SCAN+U (U = 2.3 eV on Co)", "program": "dft"}, "notes": ["The remaining notes are on the crystal's structure and ground state.", "Rough estimates, from structures that learned potentials relaxed, put some other structures of this formula higher, and DFT didn't calculate them.", "Nearly all the compounds of Po from which the hull is built are copies of like elements' compounds, so a missing competing phase is likelier than usual.", "In our tests on oxides, the gap in r²SCAN with a U missed measured ones by 0.5 eV on average, and was about as often too wide as too narrow.", "r²SCAN+U can choose the wrong magnetic order, or give one to a crystal that really has none."], "caution": "The crystal's structure or ground state is in some doubt; see the notes after the results.", "structure": {"cell": {"a": 5.744, "b": 5.758, "c": 9.926, "beta": 125.26}, "sites": [["Sr", "4e", 0.243, 0.0307, 0.7495], ["Co", "2a", 0, 0, 0], ["Po", "2d", 0.5, 0, 0.5], ["O", "4e", 0.1812, 0.2133, 0.4637], ["O", "4e", 0.2503, 0.7176, 0.4625], ["O", "4e", 0.3223, 0.016, 0.2517]], "relaxed_in": "r²SCAN+U (U = 2.3 eV on Co)", "starting_structure": "a guess, made by putting other elements into another crystal's structure, with its cell estimated from like compounds, by learned potentials and a fit to DFT's volumes"}, "ground_state": {"method": "r²SCAN+U", "program": "dft", "energy_above_hull_meV_per_atom": 20, "magnetic_order": "antiferromagnetic"}, "notes_on_the_results": {"notes": ["It was stopped before it finished.", "The remaining notes are on the crystal's structure and ground state.", "The ground state's band edges weren't searched for again with spin–orbit coupling, so its gap with that may be too wide."]}, "run_times": {"this_calculation": ["HSE06 single point (40 atoms, 16 k-points, spin-polarised): 2.7 min on 32 vCPUs (Intel Xeon).", "r²SCAN+U single point with independent-particle optics, unfinished (40 atoms, 90 k-points, 176 empty bands, spin-polarised): 5.0 h on 16 vCPUs (Intel Xeon).", "Together these used 81 vCPU-hours."]}}